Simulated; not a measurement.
{"formula": "CsK2ZnH5", "space_group": "I4/mcm", "property": "electric field gradients and quadrupole couplings", "method": {"name": "r²SCAN", "program": "dft", "known_error": "In our tests on 74 crystals, 83 quadrupole couplings of various elements lay typically 10% from the measured ones, and within 25% four times in five, though small ones can be far off."}, "notes": ["The gradients are for atoms at rest. Vzz is the tensor's principal value of largest size. A coupling is the size of eQVzz/h, for the isotope's tabulated quadrupole moment Q (Stone, IAEA, INDC(NDS)-0833, 2021). A site's number counts its element's sites in the structure's order.", "Our tests had no ²H.", "The remaining notes are on the crystal's structure and ground state.", "The gap in r²SCAN is typically 20 to 30% too narrow, by our tests."], "structure": {"cell": {"a": 7.695, "c": 11.66}, "sites": [["Cs", "4a", 0, 0, 0.25], ["K", "8h", 0.1782, 0.6782, 0], ["Zn", "4b", 0, 0.5, 0.25], ["H", "4c", 0, 0, 0], ["H", "16l", 0.1202, 0.6202, 0.3371]], "relaxed_in": "r²SCAN", "starting_structure": "a calculated one from the Alexandria database"}, "values": {"sites": {"Cs": {"Vzz_1e21_V_per_m2": -5.48, "asymmetry": 0.0, "isotope": "133Cs", "quadrupole_coupling_size_MHz": 0.455, "highest_NQR_line_MHz": 0.097}, "K": {"Vzz_1e21_V_per_m2": -1.46, "asymmetry": 0.22, "isotope": "39K", "quadrupole_coupling_size_MHz": 2.13, "highest_NQR_line_MHz": 1.07}, "Zn": {"Vzz_1e21_V_per_m2": -1.29, "asymmetry": 0.0, "Vzz_axis": "along c", "isotope": "67Zn", "quadrupole_coupling_size_MHz": 3.81, "highest_NQR_line_MHz": 1.14}, "H1": {"Vzz_1e21_V_per_m2": 0.027, "asymmetry": 0.0, "isotope": "2H", "quadrupole_coupling_size_MHz": 0.0019, "highest_NQR_line_MHz": 0.0014}, "H2": {"Vzz_1e21_V_per_m2": 0.69, "asymmetry": 0.03, "isotope": "2H", "quadrupole_coupling_size_MHz": 0.048, "highest_NQR_line_MHz": 0.036}}}, "ground_state": {"method": "r²SCAN", "program": "dft", "energy_above_hull_meV_per_atom": 14, "magnetic_order": "none"}, "run_times": {"this_property": ["r²SCAN single point with electric field gradients (18 atoms, 5×5×5 k-mesh): 22 s on 4 vCPUs (Intel Xeon)."]}}